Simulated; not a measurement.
{"formula": "C7H13InO2", "space_group": "P-1", "property": "Bader charges", "method": {"name": "r²SCAN+rVV10, with Bader's analysis of the density", "program": "our DFT code", "known_error": "In our tests on over 100 crystals, our DFT code's and VASP's mean charges of an element differed by 0.01 e in the median, and by about 0.3 e at most, in perchlorates, where our DFT code's match a calculation with all the electrons."}, "notes": ["Sites are numbered by element in the order of the structure's list, and are given only where an element's atoms differ by 0.05 e or more.", "A Bader charge is not an oxidation state: in a salt it's usually smaller, and in an alloy it also counts how the atoms share the space.", "Our own script averages the atoms' charges, and gives any maximum of the density on a bond between two like atoms of a non-metal or metalloid to those atoms.", "The remaining notes are on the crystal's structure and ground state.", "In a crystal of molecules, the gap in r²SCAN+rVV10 was typically 35 to 45% narrower than by G₀W₀ in our tests."], "values": {"mean_charges_e": {"In": 1.51, "H": 0.03, "C": 0.09, "O": -1.26}, "charges_of_unlike_sites_e": {"H1": 0.06, "H2": 0.05, "H3": 0.02, "H4": 0.01, "H5": 0.04, "H6": 0.04, "H7": 0.04, "H8": 0.03, "H9": 0.02, "H10": 0.01, "H11": 0.01, "H12": 0.01, "H13": 0.04, "C1": 0.76, "C2": 0.86, "C3": -0.06, "C4": -0.06, "C5": -0.42, "C6": -0.04, "C7": -0.42}, "mean_basin_volumes_Å3": {"In": 17.1, "H": 6.8, "C": 10.6, "O": 16.4}}, "structure": {"cell": {"a": 7.619, "b": 8.083, "c": 8.383, "alpha": 101.21, "beta": 112.09, "gamma": 106.96}, "sites": [["In", "2i", -0.005, 0.2406, 0.0047], ["H", "2i", 0.0566, 0.8754, 0.3937], ["H", "2i", 0.184, 0.6815, 0.5982], ["H", "2i", 0.2055, 0.4155, 0.8459], ["H", "2i", 0.2943, 0.2437, 0.9031], ["H", "2i", 0.2789, 0.043, 0.5939], ["H", "2i", 0.3177, 0.3347, 0.627], ["H", "2i", 0.2999, 0.9363, 0.3993], ["H", "2i", 0.4056, 0.6413, 0.7221], ["H", "2i", 0.3494, 0.7809, 0.959], ["H", "2i", 0.3802, 0.458, 0.0743], ["H", "2i", 0.3881, 0.7658, 0.1766], ["H", "2i", 0.4117, 0.9794, 0.139], ["H", "2i", 0.4017, 0.7558, 0.5605], ["C", "2i", 0.1718, 0.1358, 0.3637], ["C", "2i", 0.2198, 0.4679, 0.4359], ["C", "2i", 0.2047, -0.0089, 0.4447], ["C", "2i", 0.2402, 0.3133, 0.4823], ["C", "2i", 0.2489, 0.3523, 0.9502], ["C", "2i", 0.3097, 0.6467, 0.5903], ["C", "2i", 0.3275, 0.8301, 0.0777], ["O", "2i", 0.0831, 0.0819, 0.1875], ["O", "2i", 0.1285, 0.4688, 0.2756]], "relaxed_in": "r²SCAN+rVV10", "starting_structure": "a measured one from the Crystallography Open Database"}, "ground_state": {"method": "r²SCAN+rVV10", "program": "our DFT code", "energy_above_hull_meV_per_atom": 166, "magnetic_order": "none"}, "notes_on_the_results": {"notes": ["The remaining notes are on the crystal's structure and ground state.", "Its volume ends 10% smaller than in the measured structure from which it began. The calculation leaves out thermal and zero-point expansion."]}, "run_times": {"this_property": ["Our DFT code, r²SCAN+rVV10 single point with Bader charges (46 atoms, 96 k-points): 27 s on 16 vCPUs (AMD EPYC)."]}}